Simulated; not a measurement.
{"molecule": "Me2O", "what": "The cross section and rate for the ionisation of dimethyl ether by electrons, with its polarisability, in the gas", "formula": "C2H6O", "smiles": "COC", "about": "Each species is calculated as one molecule in vacuum, in its lowest form found. Molecules are chosen to fill series, and some have never been made.", "series": ["The ions of fluorinated dimethyl ethers, in the gas", "The ions of ethers, in the gas"], "method": {"structure": "The lowest form found of the neutral, a singlet, from starts that the learned potential OrbMol-v2 proposed. It was relaxed in ωB97X-D3(BJ), in PySCF.", "cross_section": "The binary-encounter-Bethe (BEB) model of Kim and Rudd (Phys. Rev. A 50, 3954), a formula with no fitted constant, on the binding and kinetic energies of Hartree–Fock orbitals from PySCF 2.15.1. Those are in def2-TZVP. The level with the largest share (99%) of the orbital that ωB97X-D3(BJ)'s ion lacks is moved to ωB97M-V's vertical ionisation energy, as is any that lies above that, and the others keep Hartree–Fock's energies, which are often too deep. The rates depend strongly on those levels, so they're rougher than the peak. It's the total over all the ions that a collision gives, but leaves out excitation followed by autoionisation. Orbitals of like energies are listed together.", "on_G₀W₀'s_levels": "The same sum, on ωB97X-D3(BJ)'s orbitals in that basis, with their binding energies from PySCF's G₀W₀ (density-fitted, by analytic continuation), and with no level moved. Each estimates a band of the photoelectron spectrum, without spin–orbit coupling, though beyond about 20 eV a real band often breaks up into satellites. Levels that DFT puts deeper than 40 eV only keep DFT's energies, and are marked so. A level's make-up is Löwdin's, in the free atoms' orbitals.", "dipole_and_polarisability": "ωB97M-V without its VV10 term, in PySCF, with all electrons in x2c-TZVPPall and diffuse functions. The polarisability is the electronic part alone, from the dipole in small static fields."}, "checks_against_measurements": ["On 13 measured peak cross sections of main-group molecules (etchants, CO2 and halides of Si, Ga, Ge and Sn), BEB on Hartree–Fock's levels is off by a mean of 1.54 Å² (20.6%), and it misses the limits that were set beforehand (20% in values, 50% in their differences, and 85% of those with the right sign). Its mean signed error is -9.8%, and its largest is 3.71 Å². Its differences between related molecules are 38% off, and 10 of the 11 that are clearly not zero have the right sign. On those 13, BEB on G₀W₀'s levels is off by 22.7%, and misses the limits too. On 7 more (alcohols, oxides of nitrogen and C2H2), which are too few to judge, the two are off by 12.5% and 20.6%, or 16.1% and 19.5% with a rough value for SiMe4.", "The rates, and the cross sections away from the peak, aren't checked.", "On 240 measured photoelectron bands up to 20 eV, of 50 small closed-shell molecules with no metal (matched in order), G₀W₀ is off by a mean of 0.24 eV (1.6%) and at most 1.0 eV, which passes the limit of 3% that was set beforehand. On 58 measured first bands of closed shells, many with heavy atoms, G₀W₀ is off by a mean of 0.15 eV (1.3%) and at most 0.5 eV, which passes the limit of 3% that was set beforehand. Radicals' aren't checked.", "On 16 measured polarisabilities (of hydrides, halides, three metallocenes and OsO4), ωB97M-V is off by a mean of 0.31 Å³ (3.6%), which passes the limit of 6% that was set beforehand, as do its trends. Its mean signed error is -2.2%, and its largest is 0.93 Å³. Its differences between related molecules are 11% off, and 23 of the 23 that are clearly not zero have the right sign."], "vertical_ionisation_energy_eV": {"ωB97M-V": 10.03, "PBE0-D3(BJ)": 9.89, "r²SCAN-D4": 9.78, "B2GP-PLYP-D3(BJ)": 10.12, "CCSD(T)": 10.2}, "Hartree–Fock_orbitals_[binding_eV,kinetic_eV,electrons]": [[11.5, 53.6, 2, "moved to the ionisation energy"], [13.1, 50.0, 2], [14.3, 33.7, 2], [14.9, 28.0, 2], [17.4, 43.3, 2], [17.8, 35.0, 4], [23.7, 41.4, 2], [26.3, 40.3, 2], [37.4, 67.6, 2], [306.6, 436.0, 4], [559.3, 794.4, 2]], "BEB_cross_section_Å²": {"12 eV": 0.189, "15 eV": 0.607, "20 eV": 1.96, "30 eV": 4.34, "50 eV": 6.56, "70 eV": 7.19, "100 eV": 7.18, "200 eV": 5.9, "500 eV": 3.54, "1000 eV": 2.17}, "its_peak": {"eV": 83, "Å²": 7.26}, "BEB_rate_coefficient_for_Maxwellian_electrons_m³_per_s": {"kT = 2 eV": {"value": 1.1e-16, "with_the_methods'_highest_and_lowest_ionisation_energies": [1e-16, 1.2e-16]}, "kT = 3 eV": {"value": 9.7e-16, "with_the_methods'_highest_and_lowest_ionisation_energies": [9.3e-16, 1e-15]}, "kT = 5 eV": {"value": 7.2e-15, "with_the_methods'_highest_and_lowest_ionisation_energies": [7e-15, 7.5e-15]}, "kT = 10 eV": {"value": 4.3e-14, "with_the_methods'_highest_and_lowest_ionisation_energies": [4.2e-14, 4.3e-14]}}, "on_G₀W₀'s_levels": {"G₀W₀_levels_[binding_eV,kinetic_eV,electrons,make-up]": [[10.3, 56.9, 2, "70% O 2p, 22% H 1s"], [12.1, 54.1, 2, "54% O 2p, 20% H 1s"], [13.8, 34.0, 2, "54% C 2p, 36% H 1s"], [14.4, 28.7, 2, "59% C 2p, 38% H 1s"], [16.5, 33.0, 4, "49% C 2p, 24% O 2p"], [16.5, 44.5, 2, "42% C 2p, 36% O 2p"], [21.5, 42.4, 2, "37% H 1s, 32% C 2s"], [23.7, 41.9, 2, "47% C 2s, 29% H 1s"], [32.1, 67.6, 2, "59% O 2s"], [280.6, 435.6, 4, "99% C 1s", "DFT's"], [522.9, 793.8, 2, "100% O 1s", "DFT's"]], "BEB_cross_section_Å²": {"12 eV": 0.141, "15 eV": 0.675, "20 eV": 2.23, "30 eV": 4.83, "50 eV": 7.17, "70 eV": 7.79, "100 eV": 7.74, "200 eV": 6.32, "500 eV": 3.78, "1000 eV": 2.31}, "its_peak": {"eV": 81, "Å²": 7.85}, "BEB_rate_coefficient_for_Maxwellian_electrons_m³_per_s": {"kT = 2 eV": 1.1e-16, "kT = 3 eV": 1e-15, "kT = 5 eV": 7.9e-15, "kT = 10 eV": 4.7e-14}, "agreement": "Its first level, at 10.34 eV, is 3% above ωB97M-V's vertical ionisation energy. Its peak is 8% above that on Hartree–Fock's levels, and its rate at kT = 3 eV is 7% above theirs."}, "in_ωB97M-V": {"dipole_moment_D": 1.29, "mean_polarisability_Å³": 5.02}, "atoms_in_ωB97X-D3(BJ)_Å": "C 0.000 0.000 0.000; O -1.136 -0.695 -0.455; C -2.316 0.053 -0.280; H 0.137 0.944 -0.547; H 0.867 -0.639 -0.169; H -0.074 0.228 1.073; H -2.488 0.284 0.782; H -3.146 -0.547 -0.654; H -2.276 0.999 -0.838", "run_times": ["ωB97X-D3(BJ) relaxations of a neutral species, with its vibrations, and its single points in four functionals and with spin–orbit coupling, and its ions at that structure, its Hartree–Fock orbitals and its dipole in small fields, in PySCF (9 atoms): 190 s on 4 vCPUs (AMD EPYC).", "ωB97X-D3(BJ) single points of a neutral and its cation, with the neutral's Hartree–Fock orbitals and G0W0 levels, in PySCF (9 atoms): 17 s on 4 vCPUs (AMD EPYC)."]}